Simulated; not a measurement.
{"material": "amorphous SiO₂/largely crystalline HfO₂ with an oxide layer of 75% Ge and 25% Y", "family": "dipole layers between amorphous silica and largely crystalline hafnia", "design": {"dopant": "Ge", "codopant": "Y", "share": 25}, "added_cations_1e14_per_cm2": {"Ge": 5.44, "Y": 1.81}, "method": "Learned potentials made this structure. NEP89 quenched the two films, and PET-MAD relaxed them, and then, with every mass set to 25 u, melted the middle of the stack at 5000 K, held it at 3200 K for 4.5 ps, cooled it to 1400 K in 9 ps and then to 100 K, and relaxed it. r²SCAN at 500 eV (PAW, Γ point, dipole correction) then relaxed it for up to 12 steps, towards 0.12 eV/Å. Atoms tagged 0 stayed where the potentials put them, and those tagged 2 moved as one body. The undoped stacks' and crystalline oxides' values were calculated beforehand in the DFT code, with the same PAW files. A threshold shift is the vacuum step of a blank, which is the same stack with a layer of HfO₂, less this stack's.", "check_against_measurements": "This method missed its check: for six elements, differences between mean shifts were 0.32 V off, where 0.25 was allowed and predicting no change gives 0.44. That supports a large change's direction, and not its size. The other quantities are unchecked. No measured shift was compared for Ge. Measured with Y alone, in other stacks: −0.14 V for 0.1 nm of its oxide, and −0.22 V for 0.7 nm (Zheng et al., IEEE Transactions on Electron Devices, 2022).", "limits": "There is no silicon channel, gate metal or fixed charge, and the layer was put at the interface by hand. The potentials have no explicit long-range electrostatics. PET-MAD's energies favour large dipoles more than r²SCAN's do, so it probably exaggerates differences between layers. The slab's free faces can set its gap. The melt's height is fixed by an assumed volume for each oxide, which the added thickness mostly repeats.", "note": "This is one small glass. Its step scatters from glass to glass by 0.6 to 1.2 V, depending on the layer, so only the mean of many is a prediction. A state's shares are as the DFT code divides it among the atoms, and another division would give other shares.", "zero_of_the_shifts": "The blank only adds HfO₂ to HfO₂, which should shift nothing, yet its vacuum step lies 0.26 ± 0.05 V from that of the stack with no layer, for an unknown cause. So the zero of these shifts is unsure by about that much, and those from the blank were mostly more negative than the measured ones. This layer's mean shift is negative from the blank and positive from the stack with no layer, so the calculation doesn't show which way it moves a threshold.", "threshold_shift_of_all_cells_V": {"mean": -0.084, "standard_error": 0.071, "cells": 126, "mean_from_the_stack_with_no_layer": 0.177}, "r2SCAN": {"vacuum_step_hafnia_less_silica_eV": -0.814, "slab_gap_eV": 3.813, "highest_filled_state_shares": {"O": 0.95, "Si": 0.0, "Hf": 0.05, "Ge": 0.0, "Y": 0.0}, "lowest_empty_state_shares": {"O": 0.55, "Si": 0.01, "Hf": 0.26, "Ge": 0.17, "Y": 0.01}, "threshold_shift_V": -0.778, "largest_force_left_eV_per_angstrom": 0.077, "dopants": {"Ge": {"effective_coordination_number": 4.05, "oxygen_bond_angstrom": 1.761, "share_of_its_oxygens_on_Si": 0.14, "share_of_its_oxygens_on_Hf": 0.82}, "Y": {"effective_coordination_number": 6.0, "oxygen_bond_angstrom": 2.322, "share_of_its_oxygens_on_Si": 0.36, "share_of_its_oxygens_on_Hf": 0.64}}, "Si_O_Si_bridges": 45, "oxygens_on_one_Si": 6, "O_O_bonds": 0}, "structure_from_the_learned_potentials": {"cell_angstrom": [10.5, 10.5, 29.0], "elements": "O O O Si O O Si O O Si Si Si O O Si Si O Si O Si O Si Si Si O O Si O Si O O O Si Si O O Si O O Si O O Si O O O O O O O O O O Si O Si Si O O Si O O O O O O O O Si O O O O O O O Hf Hf Hf Hf Hf Hf O Hf O Hf O O O O Hf O Hf O O O Hf O O Hf O O O O O O Hf Hf O O O O Hf Hf O O O O O O O O O O Hf O O O O O Hf Hf Hf Hf O Hf O Hf O O O O O Hf O O Ge O O Y O O O Ge O O O O O Ge O Ge O Y Ge Ge O", "tags": "10010000100000111011110111110010001010000100001011110011000110000111010121122221211111121222112222112211111121212121211121222121221122221212122111111111111111111111111", "positions_angstrom": [[8.491, 1.272, 13.741], [1.394, 6.51, 7.383], [8.62, 4.161, 5.126], [0.58, 6.327, 10.857], [8.257, 10.079, 8.665], [5.277, 7.773, 5.597], [3.845, 8.242, 6.165], [9.301, 0.424, 6.564], [4.871, 8.335, 10.152], [4.896, 7.31, 8.876], [1.675, 0.043, 8.751], [8.517, 4.153, 8.254], [9.757, 8.275, 7.297], [2.667, 0.768, 7.714], [8.241, 9.884, 10.276], [7.088, 2.192, 10.976], [5.76, 2.282, 11.93], [6.628, 7.547, 6.451], [4.406, 5.964, 9.665], [2.018, 0.636, 11.93], [4.053, 2.14, 9.858], [7.402, 6.76, 12.907], [4.367, 3.67, 6.168], [5.756, 8.723, 11.463], [9.648, 9.45, 10.992], [10.04, 5.216, 11.442], [8.535, 4.739, 11.116], [0.667, 7.518, 11.972], [2.022, 5.938, 6.0], [6.277, 7.185, 8.018], [7.225, 8.74, 10.755], [3.202, 4.806, 6.034], [3.911, 0.792, 6.704], [8.727, 9.536, 7.215], [6.539, 2.582, 9.486], [3.847, 7.892, 7.769], [9.953, 8.525, 12.301], [3.892, 2.138, 5.746], [4.679, 3.568, 7.758], [0.535, 7.675, 8.104], [0.061, 2.708, 6.294], [8.244, 3.201, 11.479], [7.195, 4.681, 5.796], [7.486, 8.92, 6.384], [1.434, 8.998, 8.347], [0.747, 5.16, 5.284], [6.653, 10.394, 15.365], [3.81, 9.864, 5.923], [0.029, 7.018, 9.5], [7.766, 0.756, 10.944], [6.014, 7.605, 12.738], [0.533, 1.31, 12.237], [7.202, 4.192, 7.334], [10.064, 4.243, 5.945], [7.385, 5.631, 11.785], [3.56, 5.656, 11.047], [5.148, 2.332, 8.686], [7.341, 6.294, 5.735], [0.371, 0.977, 8.55], [4.254, 2.621, 11.382], [2.066, 0.155, 10.363], [2.702, 7.331, 5.411], [9.688, 4.899, 7.397], [8.979, 2.593, 8.37], [5.714, 4.137, 5.318], [1.998, 5.641, 10.603], [3.996, 4.18, 11.526], [8.278, 4.98, 9.564], [9.943, 1.676, 7.419], [3.699, 6.561, 12.372], [5.21, 1.019, 7.7], [5.26, 10.016, 12.2], [10.005, 0.877, 23.874], [10.056, 9.942, 20.181], [3.021, 9.635, 20.077], [1.256, 3.27, 21.858], [3.009, 4.687, 22.34], [1.256, 2.025, 23.446], [8.262, 7.269, 23.449], [0.17, 5.726, 18.56], [6.508, 4.688, 22.339], [1.135, 8.777, 19.542], [7.938, 10.084, 17.852], [8.218, 0.408, 19.601], [3.895, 8.79, 14.712], [3.149, 0.586, 17.924], [1.655, 6.796, 19.434], [8.267, 8.519, 21.867], [10.199, 4.496, 20.275], [1.258, 5.798, 22.059], [10.009, 9.933, 22.352], [1.26, 8.519, 21.866], [1.026, 2.729, 19.705], [2.207, 5.332, 17.514], [10.012, 8.566, 23.829], [3.007, 8.568, 23.822], [8.257, 2.022, 23.444], [3.006, 3.32, 23.815], [9.802, 7.623, 18.983], [4.108, 6.864, 14.303], [10.006, 3.318, 23.82], [4.757, 0.549, 22.056], [9.59, 2.007, 19.766], [8.71, 2.147, 16.347], [6.506, 10.005, 20.296], [2.934, 4.444, 20.141], [4.915, 8.752, 19.771], [4.811, 3.052, 19.597], [4.759, 5.802, 22.051], [0.228, 3.732, 18.062], [6.505, 3.319, 23.81], [4.84, 9.718, 17.941], [3.006, 9.936, 22.348], [6.47, 9.126, 16.919], [3.012, 6.125, 23.868], [4.58, 4.556, 18.244], [8.26, 0.546, 22.06], [6.972, 2.1, 19.364], [3.168, 0.552, 15.931], [3.02, 1.92, 19.69], [3.007, 0.879, 23.871], [4.234, 7.037, 19.25], [1.255, 0.547, 22.061], [4.755, 3.275, 21.856], [6.507, 9.936, 22.348], [4.645, 2.115, 17.704], [6.509, 6.125, 23.867], [6.028, 2.38, 15.063], [8.263, 3.27, 21.858], [8.26, 5.798, 22.056], [8.212, 3.672, 19.772], [5.132, 3.709, 16.384], [4.756, 2.025, 23.44], [4.76, 7.272, 23.446], [10.008, 6.123, 23.872], [10.009, 4.685, 22.344], [6.631, 7.86, 18.807], [1.259, 7.27, 23.45], [2.153, 6.831, 14.998], [6.51, 8.567, 23.82], [10.445, 6.153, 16.591], [4.758, 8.524, 21.864], [6.505, 0.879, 23.868], [0.21, 2.451, 16.464], [5.684, 7.372, 15.809], [8.478, 5.46, 18.668], [3.254, 5.697, 18.909], [6.415, 4.403, 20.274], [1.263, 1.523, 17.914], [4.492, 0.3, 14.023], [0.495, 0.893, 15.146], [8.032, 7.467, 16.736], [1.768, 9.369, 17.714], [10.145, 0.725, 13.626], [7.482, 5.934, 14.284], [6.828, 4.691, 16.646], [2.368, 10.137, 13.139], [1.13, 3.879, 15.372], [4.278, 5.016, 15.201], [1.414, 5.521, 15.901], [10.303, 9.441, 13.605], [8.179, 7.182, 18.537], [3.208, 1.768, 12.277], [1.853, 9.373, 15.288], [7.527, 1.47, 15.241], [7.023, 6.232, 15.921], [8.682, 7.695, 12.8]]}, "structure_after_r2SCAN": {"cell_angstrom": [10.5, 10.5, 29.0], "elements": "O O O Si O O Si O O Si Si Si O O Si Si O Si O Si O Si Si Si O O Si O Si O O O Si Si O O Si O O Si O O Si O O O O O O O O O O Si O Si Si O O Si O O O O O O O O Si O O O O O O O Hf Hf Hf Hf Hf Hf O Hf O Hf O O O O Hf O Hf O O O Hf O O Hf O O O O O O Hf Hf O O O O Hf Hf O O O O O O O O O O Hf O O O O O Hf Hf Hf Hf O Hf O Hf O O O O O Hf O O Ge O O Y O O O Ge O O O O O Ge O Ge O Y Ge Ge O", "tags": "10010000100000111011110111110010001010000100001011110011000110000111010121122221211111121222112222112211111121212121211121222121221122221212122111111111111111111111111", "positions_angstrom": [[8.418, 1.371, 13.564], [1.394, 6.51, 7.383], [8.62, 4.161, 5.126], [0.554, 6.366, 10.876], [8.257, 10.079, 8.665], [5.277, 7.773, 5.597], [3.845, 8.242, 6.165], [9.301, 0.424, 6.564], [4.869, 8.356, 10.118], [4.896, 7.31, 8.876], [1.675, 0.043, 8.751], [8.517, 4.153, 8.254], [9.757, 8.275, 7.297], [2.667, 0.768, 7.714], [8.239, 9.955, 10.272], [7.068, 2.255, 10.984], [5.723, 2.305, 11.915], [6.628, 7.547, 6.451], [4.364, 5.971, 9.625], [1.982, 0.712, 11.866], [4.039, 2.171, 9.844], [7.356, 6.882, 12.848], [4.367, 3.67, 6.168], [5.7, 8.827, 11.427], [9.647, 9.494, 10.953], [9.976, 5.296, 11.472], [8.473, 4.844, 11.107], [0.646, 7.575, 11.967], [2.022, 5.938, 6.0], [6.277, 7.185, 8.018], [7.187, 8.861, 10.77], [3.202, 4.806, 6.034], [3.911, 0.792, 6.704], [8.727, 9.536, 7.215], [6.53, 2.618, 9.482], [3.847, 7.892, 7.769], [9.938, 8.595, 12.28], [3.892, 2.138, 5.746], [4.679, 3.568, 7.758], [0.535, 7.675, 8.104], [0.061, 2.708, 6.294], [8.15, 3.327, 11.516], [7.195, 4.681, 5.796], [7.486, 8.92, 6.384], [1.434, 8.998, 8.347], [0.747, 5.16, 5.284], [6.547, 10.551, 15.124], [3.81, 9.864, 5.923], [0.022, 7.028, 9.498], [7.82, 0.858, 10.913], [5.973, 7.746, 12.728], [0.488, 1.383, 12.1], [7.202, 4.192, 7.334], [10.064, 4.243, 5.945], [7.323, 5.806, 11.672], [3.53, 5.698, 11.015], [5.148, 2.332, 8.686], [7.341, 6.294, 5.735], [0.371, 0.977, 8.55], [4.229, 2.684, 11.357], [2.087, 0.174, 10.331], [2.702, 7.331, 5.411], [9.688, 4.899, 7.397], [8.979, 2.593, 8.37], [5.714, 4.137, 5.318], [1.952, 5.634, 10.63], [4.01, 4.244, 11.52], [8.278, 5.01, 9.539], [9.943, 1.676, 7.419], [3.692, 6.693, 12.256], [5.21, 1.019, 7.7], [5.138, 10.122, 12.092], [9.866, 1.19, 23.574], [9.916, 10.236, 19.887], [2.89, 9.945, 19.8], [1.117, 3.583, 21.558], [2.87, 5.0, 22.039], [1.117, 2.337, 23.145], [8.123, 7.582, 23.149], [0.023, 6.004, 18.26], [6.369, 5.001, 22.038], [0.994, 9.045, 19.294], [7.78, 10.247, 17.595], [8.066, 0.677, 19.294], [3.906, 8.984, 14.719], [3.031, 0.87, 17.73], [1.522, 7.068, 19.127], [8.129, 8.831, 21.566], [10.08, 4.788, 19.976], [1.119, 6.11, 21.758], [9.87, 10.246, 22.052], [1.121, 8.832, 21.565], [0.862, 3.014, 19.436], [2.027, 5.542, 17.235], [9.873, 8.878, 23.528], [2.868, 8.88, 23.522], [8.118, 2.335, 23.144], [2.867, 3.633, 23.514], [9.708, 7.925, 18.713], [4.062, 7.057, 14.188], [9.868, 3.631, 23.519], [4.618, 0.862, 21.755], [9.453, 2.286, 19.494], [8.588, 2.308, 16.144], [6.357, 10.301, 19.999], [2.819, 4.768, 19.86], [4.774, 9.017, 19.489], [4.67, 3.359, 19.344], [4.62, 6.114, 21.75], [0.004, 4.0, 17.765], [6.366, 3.631, 23.509], [4.712, 9.978, 17.68], [2.867, 10.248, 22.048], [6.289, 9.284, 16.653], [2.873, 6.437, 23.567], [4.43, 4.821, 17.946], [8.121, 0.858, 21.759], [6.848, 2.386, 19.073], [3.061, 0.819, 15.735], [2.886, 2.233, 19.454], [2.868, 1.192, 23.57], [4.055, 7.361, 18.837], [1.116, 0.86, 21.76], [4.616, 3.588, 21.555], [6.368, 10.249, 22.047], [4.542, 2.354, 17.492], [6.37, 6.438, 23.566], [5.937, 2.53, 14.853], [8.124, 3.583, 21.557], [8.121, 6.111, 21.755], [8.076, 3.954, 19.463], [5.049, 3.885, 16.154], [4.617, 2.338, 23.139], [4.622, 7.584, 23.145], [9.869, 6.436, 23.571], [9.87, 4.998, 22.043], [6.481, 8.09, 18.606], [1.12, 7.583, 23.15], [2.086, 7.052, 14.793], [6.371, 8.88, 23.519], [10.295, 6.418, 16.28], [4.62, 8.836, 21.563], [6.366, 1.191, 23.568], [0.079, 2.698, 16.214], [5.606, 7.438, 15.69], [8.353, 5.794, 18.426], [3.107, 5.977, 18.585], [6.287, 4.7, 19.971], [1.158, 1.831, 17.669], [4.418, 0.481, 13.936], [0.42, 1.088, 14.988], [7.929, 7.703, 16.527], [1.639, 9.655, 17.487], [10.078, 0.841, 13.49], [7.444, 6.01, 14.191], [6.77, 4.794, 16.507], [2.318, 10.209, 13.058], [0.96, 4.112, 15.072], [4.201, 5.181, 14.974], [1.255, 5.746, 15.612], [10.258, 9.56, 13.55], [8.067, 7.524, 18.333], [3.14, 1.869, 12.228], [1.784, 9.551, 15.194], [7.429, 1.617, 15.036], [6.991, 6.355, 15.821], [8.656, 7.791, 12.781]]}, "run_times": ["melt and quench of 2 cells with the learned potential PET-MAD, 64 runs (167 atoms): 2,322 to 6,673 s each on 4 vCPUs (AMD EPYC, Intel Xeon).", "r²SCAN relaxation, 127 runs (167 atoms): 107 to 737 s each on 16 vCPUs (AMD EPYC, Intel Xeon).", "HSE06 single point, 4 runs (167 atoms): 471 to 529 s each on 16 vCPUs (AMD EPYC)."]}